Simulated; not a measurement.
{"formula": "Y3CuGeS7", "space_group": "P6_3", "property": "shifts of the vibrations at Γ with pressure", "method": {"name": "harmonic modes at Γ, from force constants by perturbation theory in r²SCAN, in cells with 2% less and more volume, with the shape and atoms relaxed", "program": "The DFT code, with our own scripts for the modes and their slopes", "known_error": "In our tests on 14 insulators without moments, half of 62 measured slopes, all under 10 cm⁻¹ per GPa, were met within 0.4, and nine in ten within 1.1."}, "notes": ["A Grüneisen parameter is −d ln ν/d ln V, and a slope is that times the frequency over the bulk modulus, both at zero pressure and 0 K.", "In our tests, two codes' Grüneisen parameters differed by up to 0.15 for lines above 170 cm⁻¹, and mostly by up to 0.4 for those from 90 to 150, and none under 90 was compared. For a line near 90 cm⁻¹ that pressure softens fast, they were −5.9 and −4.4.", "Polar modes are taken at their transverse frequencies.", "The remaining notes are on the crystal's structure and ground state.", "r²SCAN puts Cu's and Ag's filled d levels too high, so such a compound's gap is typically 0.6 to 1.1 eV too narrow, and can close."], "values": {"highest_mode_slope_cm-1_per_GPa": 9.7, "highest_mode_gruneisen_parameter": 1.42, "least_gruneisen_parameter_of_modes_from_50_cm-1": -0.35, "modes": [{"frequency_cm-1": 57, "symmetry": "A", "allowed_in": "Raman and infrared", "gruneisen_parameter": 1.8, "slope_cm-1_per_GPa": 1.6, "kinetic_energy_and_motion": "Y 67%, S 22%"}, {"frequency_cm-1": 74, "symmetry": "A", "allowed_in": "Raman and infrared", "gruneisen_parameter": -0.1, "slope_cm-1_per_GPa": -0.1, "kinetic_energy_and_motion": "Cu 72%, Y 20%"}, {"frequency_cm-1": 85, "symmetry": "B", "allowed_in": "neither Raman nor infrared", "gruneisen_parameter": 3.7, "slope_cm-1_per_GPa": 5.0, "kinetic_energy_and_motion": "Cu 98%"}, {"frequency_cm-1": 93, "symmetry": "E2", "allowed_in": "Raman", "gruneisen_parameter": 2.5, "slope_cm-1_per_GPa": 3.6, "kinetic_energy_and_motion": "Y 54%, S 24%"}, {"frequency_cm-1": 97, "symmetry": "E1", "allowed_in": "Raman and infrared", "gruneisen_parameter": 1.2, "slope_cm-1_per_GPa": 1.9, "kinetic_energy_and_motion": "Y 78%"}, {"frequency_cm-1": 102, "symmetry": "B", "allowed_in": "neither Raman nor infrared", "gruneisen_parameter": 0.7, "slope_cm-1_per_GPa": 1.1, "kinetic_energy_and_motion": "Y 52%, Ge 26%, S 22%"}, {"frequency_cm-1": 102, "symmetry": "E2", "allowed_in": "Raman", "gruneisen_parameter": 0.3, "slope_cm-1_per_GPa": 0.6, "kinetic_energy_and_motion": "Y 54%, S 20%, Ge 16%"}, {"frequency_cm-1": 107, "symmetry": "B", "allowed_in": "neither Raman nor infrared", "gruneisen_parameter": 1.8, "slope_cm-1_per_GPa": 3.1, "kinetic_energy_and_motion": "Y 89%"}, {"frequency_cm-1": 115, "symmetry": "E1", "allowed_in": "Raman and infrared", "gruneisen_parameter": 0.9, "slope_cm-1_per_GPa": 1.6, "kinetic_energy_and_motion": "S 29%, Ge 28%, Cu 25%"}, {"frequency_cm-1": 120, "symmetry": "E2", "allowed_in": "Raman", "gruneisen_parameter": 1.2, "slope_cm-1_per_GPa": 2.2, "kinetic_energy_and_motion": "Cu 43%, Y 32%, S 25%"}, {"frequency_cm-1": 124, "symmetry": "E2", "allowed_in": "Raman", "gruneisen_parameter": 0.9, "slope_cm-1_per_GPa": 1.8, "kinetic_energy_and_motion": "Y 71%, Ge 18%"}, {"frequency_cm-1": 125, "symmetry": "E1", "allowed_in": "Raman and infrared", "gruneisen_parameter": 1.5, "slope_cm-1_per_GPa": 3.0, "kinetic_energy_and_motion": "Y 49%, Cu 23%, S 17%"}, {"frequency_cm-1": 139, "symmetry": "E2", "allowed_in": "Raman", "gruneisen_parameter": 2.0, "slope_cm-1_per_GPa": 4.5, "kinetic_energy_and_motion": "Y 51%, S 26%, Ge 17%"}, {"frequency_cm-1": 141, "symmetry": "A", "allowed_in": "Raman and infrared", "gruneisen_parameter": 0.6, "slope_cm-1_per_GPa": 1.3, "kinetic_energy_and_motion": "S 45%, Ge 30%, Y 24%"}, {"frequency_cm-1": 145, "symmetry": "E1", "allowed_in": "Raman and infrared", "gruneisen_parameter": 1.4, "slope_cm-1_per_GPa": 3.2, "kinetic_energy_and_motion": "Y 57%, S 33%"}, {"frequency_cm-1": 165, "symmetry": "B", "allowed_in": "neither Raman nor infrared", "gruneisen_parameter": 1.2, "slope_cm-1_per_GPa": 3.2, "kinetic_energy_and_motion": "Y 87%"}, {"frequency_cm-1": 172, "symmetry": "A", "allowed_in": "Raman and infrared", "gruneisen_parameter": 0.47, "slope_cm-1_per_GPa": 1.3, "kinetic_energy_and_motion": "S 52%, Y 41%"}, {"frequency_cm-1": 173, "symmetry": "B", "allowed_in": "neither Raman nor infrared", "gruneisen_parameter": 0.54, "slope_cm-1_per_GPa": 1.5, "kinetic_energy_and_motion": "Y 52%, Ge 26%, S 22%"}, {"frequency_cm-1": 185, "symmetry": "E1", "allowed_in": "Raman and infrared", "gruneisen_parameter": -0.35, "slope_cm-1_per_GPa": -1.0, "kinetic_energy_and_motion": "S 71%, Y 23%"}, {"frequency_cm-1": 192, "symmetry": "E2", "allowed_in": "Raman", "gruneisen_parameter": 1.3, "slope_cm-1_per_GPa": 4.0, "kinetic_energy_and_motion": "S 87%"}, {"frequency_cm-1": 199, "symmetry": "B", "allowed_in": "neither Raman nor infrared", "gruneisen_parameter": 1.77, "slope_cm-1_per_GPa": 5.6, "kinetic_energy_and_motion": "S 91%"}, {"frequency_cm-1": 203, "symmetry": "A", "allowed_in": "Raman and infrared", "gruneisen_parameter": 0.37, "slope_cm-1_per_GPa": 1.2, "kinetic_energy_and_motion": "Y 76%, S 21%"}, {"frequency_cm-1": 205, "symmetry": "E1", "allowed_in": "Raman and infrared", "gruneisen_parameter": 0.94, "slope_cm-1_per_GPa": 3.1, "kinetic_energy_and_motion": "S 91%"}, {"frequency_cm-1": 214, "symmetry": "A", "allowed_in": "Raman and infrared", "gruneisen_parameter": 1.61, "slope_cm-1_per_GPa": 5.5, "kinetic_energy_and_motion": "S 83%"}, {"frequency_cm-1": 217, "symmetry": "E2", "allowed_in": "Raman", "gruneisen_parameter": 0.6, "slope_cm-1_per_GPa": 2.1, "kinetic_energy_and_motion": "S 94%"}, {"frequency_cm-1": 222, "symmetry": "E1", "allowed_in": "Raman and infrared", "gruneisen_parameter": 0.94, "slope_cm-1_per_GPa": 3.3, "kinetic_energy_and_motion": "S 89%"}, {"frequency_cm-1": 226, "symmetry": "E2", "allowed_in": "Raman", "gruneisen_parameter": 0.39, "slope_cm-1_per_GPa": 1.4, "kinetic_energy_and_motion": "S 91%"}, {"frequency_cm-1": 239, "symmetry": "A", "allowed_in": "Raman and infrared", "gruneisen_parameter": 1.39, "slope_cm-1_per_GPa": 5.3, "kinetic_energy_and_motion": "S 83%"}, {"frequency_cm-1": 242, "symmetry": "B", "allowed_in": "neither Raman nor infrared", "gruneisen_parameter": 0.86, "slope_cm-1_per_GPa": 3.3, "kinetic_energy_and_motion": "S 94%"}, {"frequency_cm-1": 247, "symmetry": "E1", "allowed_in": "Raman and infrared", "gruneisen_parameter": 1.66, "slope_cm-1_per_GPa": 6.5, "kinetic_energy_and_motion": "S 78%"}, {"frequency_cm-1": 255, "symmetry": "A", "allowed_in": "Raman and infrared", "gruneisen_parameter": 1.57, "slope_cm-1_per_GPa": 6.4, "kinetic_energy_and_motion": "S 82%"}, {"frequency_cm-1": 256, "symmetry": "B", "allowed_in": "neither Raman nor infrared", "gruneisen_parameter": 1.39, "slope_cm-1_per_GPa": 5.7, "kinetic_energy_and_motion": "S 90%"}, {"frequency_cm-1": 256, "symmetry": "E2", "allowed_in": "Raman", "gruneisen_parameter": 1.28, "slope_cm-1_per_GPa": 5.2, "kinetic_energy_and_motion": "S 89%"}, {"frequency_cm-1": 282, "symmetry": "B", "allowed_in": "neither Raman nor infrared", "gruneisen_parameter": 1.56, "slope_cm-1_per_GPa": 7.0, "kinetic_energy_and_motion": "S 90%"}, {"frequency_cm-1": 284, "symmetry": "E2", "allowed_in": "Raman", "gruneisen_parameter": 1.54, "slope_cm-1_per_GPa": 7.0, "kinetic_energy_and_motion": "S 90%"}, {"frequency_cm-1": 296, "symmetry": "E1", "allowed_in": "Raman and infrared", "gruneisen_parameter": 1.38, "slope_cm-1_per_GPa": 6.5, "kinetic_energy_and_motion": "S 97%"}, {"frequency_cm-1": 312, "symmetry": "B", "allowed_in": "neither Raman nor infrared", "gruneisen_parameter": 0.14, "slope_cm-1_per_GPa": 0.7, "kinetic_energy_and_motion": "S 99%; stretches Cu–S"}, {"frequency_cm-1": 324, "symmetry": "A", "allowed_in": "Raman and infrared", "gruneisen_parameter": 0.31, "slope_cm-1_per_GPa": 1.6, "kinetic_energy_and_motion": "S 98%; stretches Cu–S"}, {"frequency_cm-1": 332, "symmetry": "E2", "allowed_in": "Raman", "gruneisen_parameter": 0.5, "slope_cm-1_per_GPa": 2.6, "kinetic_energy_and_motion": "S 75%, Cu 23%; stretches Cu–S"}, {"frequency_cm-1": 333, "symmetry": "E1", "allowed_in": "Raman and infrared", "gruneisen_parameter": 0.51, "slope_cm-1_per_GPa": 2.7, "kinetic_energy_and_motion": "S 74%, Cu 25%; stretches Cu–S"}, {"frequency_cm-1": 369, "symmetry": "A", "allowed_in": "Raman and infrared", "gruneisen_parameter": 0.7, "slope_cm-1_per_GPa": 4.1, "kinetic_energy_and_motion": "S 100%; stretches Ge–S"}, {"frequency_cm-1": 370, "symmetry": "B", "allowed_in": "neither Raman nor infrared", "gruneisen_parameter": 0.66, "slope_cm-1_per_GPa": 3.9, "kinetic_energy_and_motion": "S 99%; stretches Ge–S"}, {"frequency_cm-1": 386, "symmetry": "E1", "allowed_in": "Raman and infrared", "gruneisen_parameter": 0.51, "slope_cm-1_per_GPa": 3.1, "kinetic_energy_and_motion": "S 72%, Ge 27%; stretches Ge–S"}, {"frequency_cm-1": 398, "symmetry": "E2", "allowed_in": "Raman", "gruneisen_parameter": 0.5, "slope_cm-1_per_GPa": 3.1, "kinetic_energy_and_motion": "S 70%, Ge 29%; stretches Ge–S"}, {"frequency_cm-1": 425, "symmetry": "A", "allowed_in": "Raman and infrared", "gruneisen_parameter": 1.44, "slope_cm-1_per_GPa": 9.7, "kinetic_energy_and_motion": "S 73%, Ge 27%; stretches Ge–S"}, {"frequency_cm-1": 425, "symmetry": "B", "allowed_in": "neither Raman nor infrared", "gruneisen_parameter": 1.42, "slope_cm-1_per_GPa": 9.7, "kinetic_energy_and_motion": "S 71%, Ge 29%; stretches Ge–S"}], "bulk_modulus_GPa": 63, "percent_change_of_axes_for_1_percent_of_volume": {"a": 0.14, "c": 0.72}}, "structure": {"cell": {"a": 9.844, "c": 5.855}, "sites": [["Y", "6c", 0.1359, 0.3582, 0], ["Cu", "2a", 0, 0, 0.0673], ["Ge", "2b", "1/3", "2/3", 0.4185], ["S", "2b", "1/3", "2/3", 0.7929], ["S", "6c", 0.0987, 0.577, 0.2593], ["S", "6c", 0.1013, 0.2581, 0.5462]], "relaxed_in": "r²SCAN", "starting_structure": "a calculated one from the Materials Project"}, "ground_state": {"method": "r²SCAN", "program": "dft", "energy_above_hull_meV_per_atom": 0, "magnetic_order": "none"}, "notes_on_the_results": {"notes": ["A separate calculation of its harmonic spectrum, by frozen waves, found no imaginary mode at its own wavevectors."]}, "run_times": {"this_property": ["r²SCAN relaxation in a fixed cell, 7 runs (24 atoms, 112 k-points): from 22 s (2 steps) to 39 s (5 steps) on 16 vCPUs (AMD EPYC), summing to 3.2 min.", "r²SCAN DFPT Γ-point phonons with their ground state, 3 runs (24 atoms, 45 k-points): 98 s to 2.0 min each on 16 vCPUs, summing to 5.6 min.", "Together these used 2.4 vCPU-hours."]}}